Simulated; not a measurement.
{"formula": "MgGa2SiAs4", "space_group": "I-42m", "property": "point defect", "of": {"defect": "interstitial H"}, "method": {"name": "r²SCAN supercell at one k-point, searched from several starting structures in PBEsol, corrected for its size, and set against HSE06's band edges", "program": "VASP 6.6.1, with our DFT code for the band edges and the permittivity, and pydefect 0.10.1 for the correction", "known_error": "Hydrogen's levels were 0.07 eV from measured ones on average in eight semiconductors; formation energies were 0.5 eV off for Schottky and Frenkel pairs, nearly all in halides, and a like calculation of neutral oxygen vacancies was 0.8 eV off."}, "notes": ["Charges from +1 to −1 were calculated, in a supercell of 48 atoms whose images lie 10.7 Å apart. There, at one mean-value k-point, away from Γ, VASP relaxed ten defect structures with PBEsol, and then, with r²SCAN, the best at each charge that the defect held. A relaxation stops, often at its first step in the second functional, once it is predicted to gain under 4 meV more in the first or 8 meV in the second, and that gain is counted. One that runs out of steps may have up to 50 meV left. The size correction (after Kumagai and Oba) uses a static permittivity of 12.5.", "H₂ is taken as no richer than at 1000 K and 1 bar, and all else is at 0 K.", "Only its likeliest places were calculated, so a lower one may have been missed. Only the nearest neighbours are listed, so longer bonds may be left out.", "The remaining notes are on the crystal's structure and ground state.", "The gap in r²SCAN is typically 20 to 30% too narrow, by our tests."], "structure": {"cell": {"a": 5.769, "c": 11.111}, "sites": [["Mg", "2a", 0, 0, 0], ["Ga", "4d", 0, 0.5, 0.25], ["Si", "2b", 0, 0, 0.5], ["As", "8i", 0.2341, 0.2341, 0.3751]], "relaxed_in": "r²SCAN", "starting_structure": "a calculated one from the Alexandria database"}, "values": {"host_band_gap_eV": 1.55, "stable_charges": [1, -1], "transition_levels": [{"charges": "+1/-1", "above_valence_band_eV": 0.88, "below_conduction_band_eV": 0.67}], "formation_energy_with_fermi_level_at_valence_band_top_eV": {"+1": 1.05, "0": 2.49, "-1": 2.82}, "formation_energy_with_fermi_level_in_mid_gap_eV": 1.83, "growth_for_these_energies": {"favours_the_defect": "most", "chemical_potentials_from_elements_at_0_K_eV": {"H": -0.71}, "in_equilibrium_with": ["H₂ gas at 1000 K and 1 bar"]}}, "ground_state": {"method": "r²SCAN", "program": "our DFT code", "energy_above_hull_meV_per_atom": 14, "magnetic_order": "none"}, "notes_on_the_results": {"notes": ["Aligned by the mean electrostatic potential, HSE06's valence-band top lies 0.19 eV below r²SCAN's, and its conduction-band bottom 0.19 eV above r²SCAN's, whose gap is 1.18 eV with the supercell's settings. Unless it is said below, a deep level stays put while those edges move, so its depth changes by that edge's shift.", "The level (+1/−1) takes more than one electron at once (negative U), and there the charge 0 lies 0.55 eV higher.", "At a charge of +1, it has 1 As at 1.52 Å. At a charge of −1, it has 1 Si at 1.55 Å."]}, "run_times": {"this_property": ["Our DFT code, r²SCAN single point (8 atoms, 75 k-points): 7 s on 4 vCPUs (AMD EPYC).", "Our DFT code, HSE06 single point with band energies (8 atoms, 75 k-points, bands at 2 k-points): 46 s on 16 vCPUs (AMD EPYC).", "Our DFT code, r²SCAN single point with band energies (8 atoms, 5×5×5 k-mesh, bands at 4 k-points): 8 s on 4 vCPUs (AMD EPYC).", "Our DFT code, r²SCAN DFPT Γ-point phonons, permittivity and Born charges with their ground state (8 atoms, 147 k-points, 8×8×8 k-mesh for the density and further k-points of its own for the field's response): 46 s on 16 vCPUs (AMD EPYC).", "pydefect, finite-size charge corrections, 10 runs: 2 s each on 4 vCPUs (AMD EPYC), summing to 20 s.", "Its runs, timed or not, include those on the perfect crystal, and any on an element, but not those behind its hull of competing phases."]}}